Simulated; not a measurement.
{"formula": "Sc2Fe2Ga2C", "space_group": "C2/m", "property": "orbital make-up of the electronic states", "method": {"name": "r²SCAN, with Löwdin's projections of the states", "program": "our DFT code", "known_error": "In our tests on 61 crystals, our DFT code and VASP agreed within 0.05 eV on a centre and 1 point on a share nine times in ten, but another choice of orbitals often changes a share by 10 to 60% of itself, and typically moves a centre by 0.1 eV, or by 0.3 for an early metal's d and 0.7 for a metal's p."}, "notes": ["Our DFT code projects the states on free atoms' orbitals, made orthogonal by Löwdin's method, and our own script averages over energy, so counts and shares are approximate.", "A shell's centre is the mean energy of the middle 80% of its filled states, over all its element's atoms, and its marks are the means around their 10% and 90% points. Its count includes its share of the bonds, so a formally empty shell has one too.", "Energies are from the Fermi level, and states are counted down to −12 eV, or −17 for Sc 3d, Ga 4s, Ga 4p and C 2p. A shell may have gaps between its marks, so its centre is a mean and needn't be a level. Weight in a distant band can pull a mark far out, and the centre too.", "Densities of states are of both spins, and are converged to about 5%, except beside narrow peaks and in dips. Those at the Fermi level are averaged over about 0.1 eV, so beside a steep edge they take in its tail.", "The rest of the states lies in shells that aren't named, such as most elements' outer s, or in no orbital, as between the atoms. Most metals' empty p shells aren't projected on, so their neighbours' counts and shares take in part of that weight.", "The d shell of Sc is wide enough to take in part of the neighbours' states, so its weight in the filled states and at the Fermi level can be too high.", "The remaining notes are on the crystal's structure and ground state.", "r²SCAN puts the magnetic metals Cr, Fe and Co too low in energy beside many of their compounds, so one that has been made can seem unstable, most of all where that element is among its competing phases.", "r²SCAN can give a metal moments that are too large, or that the real one lacks, and can choose the wrong order."], "values": {"filled_shells": {"Sc 3d": {"electrons_per_atom": 1.8, "centre_eV": -2.21, "lower_mark_eV": null, "upper_mark_eV": -0.3}, "Fe 3d": {"electrons_per_atom": 6.7, "centre_eV": -2.63, "lower_mark_eV": -4.6, "upper_mark_eV": -0.8}, "Ga 4s": {"electrons_per_atom": 1.2, "centre_eV": -6.82, "lower_mark_eV": -8.8, "upper_mark_eV": -2.9}, "Ga 4p": {"electrons_per_atom": 2.6, "centre_eV": -2.72, "lower_mark_eV": -6.4, "upper_mark_eV": -0.7}, "C 2p": {"electrons_per_atom": 3.5, "centre_eV": -3.59, "lower_mark_eV": -4.9, "upper_mark_eV": -1.3}}, "states_at_the_fermi_level_per_eV_per_atom": 0.4, "mean_states_per_eV_per_atom_in_ranges_from_the_fermi_level": {"−1.5 to 0 eV": 0.66, "−0.3 to 0 eV": 0.54, "0 to 0.3 eV": 0.39, "0 to 1.5 eV": 0.55}, "shares_at_the_fermi_level_percent": {"Fe 3d": 39, "Sc 3d": 30, "Ga 4p": 19, "C 2p": 5, "Ga 4s": 2, "the rest": 5}, "states_at_the_fermi_level_per_eV_per_atom_of_its_element": {"Sc 3d": 0.43, "Fe 3d": 0.55, "Ga 4s": 0.022, "Ga 4p": 0.27, "C 2p": 0.13}}, "structure": {"cell": {"a": 10.618, "b": 3.371, "c": 7.031, "beta": 123.85}, "sites": [["Sc", "4i", 0.4383, 0, 0.7357], ["Fe", "4i", 0.1952, 0, 0.065], ["Ga", "4i", 0.139, 0, 0.6553], ["C", "2a", 0, 0, 0]], "relaxed_in": "r²SCAN", "starting_structure": "a calculated one from the Alexandria database"}, "ground_state": {"method": "r²SCAN", "program": "our DFT code", "energy_above_hull_meV_per_atom": 8, "magnetic_order": "antiferromagnetic"}, "notes_on_the_results": {"notes": ["Part of Sc 3d lies far down, among the s bands, which pull its lower mark down to −6.9 eV, so that isn't given as a value.", "Within 1.5 eV of the Fermi level the density of states, per eV and atom and averaged over about 0.1 eV, is highest (0.91) at the upper end of that range. Within 1.5 eV of the Fermi level it is lowest (0.37) at +0.05 eV."]}, "run_times": {"this_property": ["Our DFT code, r²SCAN single point with density of states (14 atoms, 220 k-points, 1,520-point k-mesh for the density of states, spin-polarised): 1.9 min on 16 vCPUs (AMD EPYC)."]}}